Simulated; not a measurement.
{"formula": "Mn3Si", "space_group": "Fm-3m", "property": "a structure, formation energy and energy above competing phases from up to four learned potentials", "method": {"name": "a look by learned potentials, starting from the crystal as relaxed in r²SCAN", "program": "UPET 0.3.1; MACE 0.3.16; ASE 3.30", "run_in": "the learned potential PET-OMATPES", "as_run": ["Learned potentials relaxed the crystal again, with its symmetry kept, so the structure and all values here come from their relaxations and not from DFT's. They give no moments and no gap. This is PET-OMATPES's structure."], "in_general": "Up to four learned potentials, and not DFT, relax the crystal, its elements and its likeliest competing phases: PET-MAD 1.6 and PET-OMATPES, which learned r²SCAN, and PET-OMat and MACE-MPA-0, which learned PBE. The first that suits it gives the values. None has dispersion or tells magnetic orders apart. For nine in ten dense, nonmagnetic crystals, volume was within 1% of r²SCAN's, and energy above competing phases within 25 meV per atom. ASE relaxes each structure, and our own scripts compare their energies. A gas is taken as a solid, with a fixed correction to r²SCAN's gas in the potentials that learned that functional.", "caveats": ["In our tests against r²SCAN, PET-OMATPES's formation energies were typically 0.05 eV too low for each Mn (with a scatter of 0.07)."]}, "notes": ["potential | learned from | space group | volume (Å³ per atom) | formation energy (eV per atom) | height above the lowest mixture (meV per atom)", "Fixed settings of the potentials' relaxations of a crystal and its competing phases, unless a run says otherwise: BFGS moves the atoms and the cell together, in steps of up to 0.15 Å, until the forces are under 0.003 eV/Å or ten energies in a row lie within 0.04 meV per atom. It stops after 300 steps, or fewer in a cell of over 20 atoms, and has then settled only if its energy moved by under 2 meV per atom in the last fifth of those steps."], "caution": "Some of these results are doubtful; see the notes after them.", "structure": {"cell": {"a": 5.645}, "sites": [["Mn", "4a", 0, 0, 0], ["Mn", "8c", 0.25, 0.25, 0.25], ["Si", "4b", 0.5, 0.5, 0.5]], "relaxed_in": "r²SCAN", "starting_structure": "a measured one from the Crystallography Open Database"}, "values": {"volume_in_a_learned_potential_at_its_own_relaxed_structure_in_Å³_per_atom": 11.24, "formation_energy_in_a_learned_potential_at_its_own_relaxed_structures_in_eV_per_atom": -0.308, "energy_above_competing_phases_in_a_learned_potential_at_its_own_relaxed_structures_in_meV_per_atom": -1}, "notes_on_the_results": {"notes": ["Learned potentials relaxed the crystal again, with its symmetry kept, so the structure and all values here come from their relaxations and not from DFT's. They give no moments and no gap. This is PET-OMATPES's structure.", "Relaxed Mn₃Si: space group Fm-3m, 4 atoms in the primitive cell, 11.24 Å³ per atom, 7.12 g/cm³", "{\"group\": \"Fm-3m\", \"cell\": {\"a\": 5.645}, \"sites\": [[\"Mn\", \"4a\", 0, 0, 0], [\"Mn\", \"8c\", 0.25, 0.25, 0.25], [\"Si\", \"4b\", 0.5, 0.5, 0.5]]}", "Neighbours: Mn1 has 8 Mn at 2.44 Å and 6 Si at 2.82 Å. Mn2 has 10 Mn (4 at 2.44 and 6 at 2.82 Å) and 4 Si at 2.44 Å. Si has 14 Mn (8 at 2.44 and 6 at 2.82 Å). The shortest Si–Si distance is 3.99 Å.", "PET-OMATPES | r²SCAN | Fm-3m | 11.24 | −0.308 | −1", "PET-OMat | PBE | Fm-3m | 11.09 | −0.320 | −87", "MACE-MPA-0 | PBE | Fm-3m | 10.88 | −0.265 | −19", "Each potential's energies are on its own scale. It relaxed the elements too, and the listed phase that was likeliest to compete: one compound of another formula. In PET-OMATPES the energy above these competing phases is −1 meV per atom, which is the height above the mixture.", "PET-MAD is left out, since it learned from calculations without spin. Given the above, the following numbers count as no result, and can be far off. PET-MAD gave a volume of 10.57 Å³ per atom, a formation energy of −0.263 eV per atom and a height of −17 meV per atom above the lowest mixture.", "In each potential, the lowest mixture is 67% Mn₅Si₃ (from the Materials Project, space group P6_3/mcm) and 33% elemental Mn (space group I-43m), by atoms.", "In our tests against r²SCAN, PET-OMATPES's formation energies were typically 0.05 eV too low for each Mn (with a scatter of 0.07). The two that learned PBE differ by over 40 meV per atom in a height, although their atoms are arranged alike, so at least one of them is far off here.", "Relaxing the crystal took 2 steps in PET-OMATPES (from PET-OMat's result), 3 steps in PET-OMat and 3 steps in MACE-MPA-0."]}, "run_times": {"this_calculation": ["The learned potentials MACE-MPA-0, PET-MAD, PET-OMat and PET-OMATPES, relaxation in each, 6 runs: from 19 s (4 atoms) to 27 s (29 atoms) on 4 vCPUs, summing to 2.2 min."]}}